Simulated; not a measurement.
{"title": "Selective deposition: the packing of a layer of SiMe₂(C₂H₄CF₃)(NMe₂) [(dimethylamino)dimethyl(3,3,3-trifluoropropyl)silane] on amorphous HfO₂ with 6.7 OH per nm²", "series": [{"series": "Selective deposition: a layer of SiMe₂(C₂H₄CF₃)(NMe₂) [(dimethylamino)dimethyl(3,3,3-trifluoropropyl)silane] on each surface", "what_changes": "the surface"}, {"series": "Selective deposition: a layer of each inhibitor on amorphous HfO₂ with 6.7 OH per nm²", "what_changes": "the inhibitor"}], "layer": "a layer of SiC₅H₁₀F₃ from SiMe₂(C₂H₄CF₃)(NMe₂), held by Si–O bonds, in place of some of the face's H", "equation": "SiMe₂(C₂H₄CF₃)(NMe₂) + H* → SiC₅H₁₀F₃* + C₂H₇N", "notation": "A star marks what is bound to the surface.", "method": {"slab": "The slab was cut from a glass that the learned potential PET-MAD-S 1.6 quenched from the melt, and that r²SCAN+rVV10 relaxed to zero stress. Its lower part is held, and carries three split water molecules. That potential placed the water, and annealed the slab, and r²SCAN+rVV10 then chose among several forms. For this record DFT relaxed all but the 49 held atoms of the slab's 105 (Hf₂₈H₁₄O₆₃), in a periodic cell of 11.05 by 10.82 Å at 92° (1.19 nm²) that is 32.5 Å high.", "dft": "Plane-wave PAW DFT, with a cutoff of 570 eV (around which the plane waves fade out), the Γ point alone, Gaussian smearing of 0.01 eV and a dipole correction. Each gas is one molecule in a box, at the same cutoff. Structures were converged on r²SCAN+rVV10's own forces, nearly always to 0.04 eV/Å, and to 0.1 unless a doubt says otherwise, by our optimiser, in which a learned potential only chooses the next point. Each energy is then a single point with a search for lower electronic states, magnetic ones included. The values in HSE06-D3(BJ), optB88-vdW, rev-vdW-DF2 and ωB97M-V are such single points on r²SCAN+rVV10's structures, and not those methods' own minima or saddles.", "form": "Its form is the product of a first reaction on the clean face: exchange of its NMe₂ with the face's O–H.", "search": "Molecules were added one at a time, from 261 starts in all, which the potential PET-MAD (PET-MAD-S 1.6, learned from r²SCAN without spin), with D3(BJ) added, relaxed and ranked. In that search each took the lowest site that was left, and the earlier ones kept theirs, though DFT may have preferred other sites at each coverage. The best were also annealed from 450 K with a second learned potential. At each listed coverage DFT took a few steps from the best few of each search, and relaxed the lowest. A lower packing may exist."}, "known_errors": ["This method's transition states missed our check against measurements: r²SCAN+rVV10 put 18 of 19, mostly of small molecules on silicon and metals, lower against the gas than experiments do, and was off by 0.38 eV on average (76% of their mean size, or 3.7 decades in a rate at 250 °C), and rev-vdW-DF2 by 0.30 eV (59%). A second check judged r²SCAN+rVV10's mean errors by pass marks that we fixed beforehand. Its measurements are mostly of small molecules, and its desorptions mostly of weakly bound ones, near 200 K. The 55 free-energy barriers to desorption from metals were 22% off, mostly too high, which passes, but is no better than guessing one value for all (rev-vdW-DF2 was 30% off, mostly too low, and misses). Without Au and Ag r²SCAN+rVV10's error is 32%, which would miss. The 31 on bare oxides and graphite were 18% off, which passes (rev-vdW-DF2 was 29% off, and misses). The 20 prefactors of desorption were 1.5 decades off, mostly too high, which only just passes, but is no better than guessing one value for all. The 16 free-energy barriers to a first reaction on metals were 26% off, mostly too low, which misses (rev-vdW-DF2 was 26% off, mostly too low, and misses). The 14 free-energy barriers to a layer's decomposition on metals were 51% off, mostly too high, which misses, and is no better than guessing one value for all (rev-vdW-DF2 was 50% off, and misses). The worst was four times too high, in a perfect layer that left its fragments no free site, and 3 more layers gave no value. The 10 chances that a precursor reacts at a collision were 4.2 decades off, too high in 8, which misses, and is no better than guessing one value for all (rev-vdW-DF2 was 4.0 decades off, too high in 8, and misses). About half of those references are our estimates from the dose that saturates a face, whereas the calculation is for its best site. The 12 chances that H₂ or CH₄ reacts at a collision with a metal were 1.6 decades off, too high in 12, which passes (rev-vdW-DF2 was 1.0 decades off, too high in 10, and passes). The 43 full layers' densities were 27% off, which misses. On metals the outcome was right for 42 of 43 molecules that react on heating, and 18 of 27 that leave whole, which misses. Another 5 of its slowest cases hadn't ended. No rate was checked for a precursor of Mo, Ru or Hf, on a native oxide, or for any precursor on a layer.", "Of 30 random early layers that were searched again, twice as hard and from another seed, 28 (nine on conductors) were compared in r²SCAN+rVV10, as the other two had since been given another form. The full layer's count changed in 10 (36%), by one molecule in seven and by two in three, so its density is rough. At the same coverage the mean energy of adding moved by 0.05 eV on average (4% of its mean size), either way. The first molecule's moved by over 0.1 eV in five, and by 0.69 eV (32%) at most.", "This is one patch of 1.2 nm² of one glass, whose sites differ from each other and from other patches'.", "Every molecule takes one form, that of the first on the clean face, and counts only if it lies about as close to the face as that. Later reactions, such as further bonds to the face or cross-links, are left out, as are the barriers to adding each molecule. The cell holds a whole number of molecules, so the density comes in steps of 0.84 per nm². A real layer has disorder and gaps that so small a cell can't show.", "Energies are electronic ones, extrapolated to no smearing, with no zero-point, thermal or entropy terms and no spin–orbit coupling. They hold for this slab and coverage, and the slab's size wasn't varied for this case.", "These are calculated steps on ideal slabs, and no forecast of whether or where a film grows, even where the methods agree. A rule that we built on such steps called 22 of 50 published cases of selective deposition rightly (44%), where always saying “no selectivity” gets 25."], "coverages": {"about": "An energy of adding is the equation's, for each molecule that was added since the row before, and is negative where that is favourable. Heights are those of each molecule's top atom above the clean face's four highest heavy atoms. The hidden share and the widest opening (a circle's diameter) are of the molecules' van der Waals spheres, seen from straight above. The spacing is the mean distance to the nearest molecule's foot. Charges are Bader's, for each molecule's largest fragment. All but the energies are r²SCAN+rVV10's.", "in_order": [{"molecules": 0, "per_nm2": 0.0, "protons_on_the_face": {"O–H": 8}, "dipole_e_Å": 0.45, "levels_from_the_vacuum_eV": {"highest_filled": -5.68, "lowest_empty": -1.4}}, {"molecules": 1, "per_nm2": 0.8, "energy_of_adding_eV": {"r²SCAN+rVV10": -1.41, "rev-vdW-DF2": -1.15, "optB88-vdW": -1.39, "HSE06-D3(BJ)": -1.4, "ωB97M-V": -1.44}, "bonds_to_the_face": {"Si–O": {"for_each_molecule": 1.0, "mean_Å": 1.63}}, "heights_Å": [4.5], "spacing_Å": 10.8, "hidden_share": 0.36, "widest_opening_Å": 7.3, "charge_e": 0.79, "protons_on_the_face": {"O–H": 7}, "dipole_e_Å": 0.51, "levels_from_the_vacuum_eV": {"highest_filled": -5.6, "lowest_empty": -1.31}}, {"molecules": 2, "per_nm2": 1.7, "is": "the full layer", "bonds_to_the_face": {"Si–O": {"for_each_molecule": 1.0, "mean_Å": 1.64}}, "heights_Å": [2.8, 4.5], "spacing_Å": 5.9, "hidden_share": 0.74, "widest_opening_Å": 3.4, "charge_e": 0.8, "protons_on_the_face": {"O–H": 6}, "dipole_e_Å": 0.44, "levels_from_the_vacuum_eV": {"highest_filled": -5.73, "lowest_empty": -1.41}}, {"molecules": 3, "per_nm2": 2.5, "is": "one more than the full layer", "bonds_to_the_face": {"Si–O": {"for_each_molecule": 1.0, "mean_Å": 1.64}}, "heights_Å": [3.1, 4.0, 5.9], "spacing_Å": 4.6, "hidden_share": 0.95, "widest_opening_Å": 1.3, "charge_e": 0.82, "protons_on_the_face": {"O–H": 5}, "dipole_e_Å": 0.11, "levels_from_the_vacuum_eV": {"highest_filled": -6.29, "lowest_empty": -1.93}}]}, "full_layer": {"criterion": "By our own criterion the layer is full once further molecules would each gain over 0.5 eV less than the first, on average. That is the least limit that we use.", "molecules": 2, "per_nm2": 1.7, "count_by_each_method_among_the_listed_coverages": {"r²SCAN+rVV10": 2, "rev-vdW-DF2": 2, "optB88-vdW": 2, "HSE06-D3(BJ)": 2, "ωB97M-V": 2}}, "values": [{"quantity": "the energy of adding the first molecule", "eV": {"r²SCAN+rVV10": -1.41, "rev-vdW-DF2": -1.15, "optB88-vdW": -1.39, "HSE06-D3(BJ)": -1.4, "ωB97M-V": -1.44}, "agreement": "The slab's 5 methods with dispersion agree on the sign, and span 0.29 eV, or 21% of r²SCAN+rVV10's value."}, {"quantity": "the mean energy of adding a molecule, up to the full layer", "eV": {"r²SCAN+rVV10": -1.34, "rev-vdW-DF2": -1.07, "optB88-vdW": -1.37, "HSE06-D3(BJ)": -1.36, "ωB97M-V": -1.38}, "agreement": "The slab's 5 methods with dispersion agree on the sign, and span 0.31 eV, or 23% of r²SCAN+rVV10's value."}], "structure": {"about": "The full layer as r²SCAN+rVV10 relaxed it, in Å, without the hydrogens on carbon. The vacuum lies along +z.", "cell_in_the_plane": [[11.05, 0.0], [-0.3, 10.82]], "molecules": ["Si 5.96 5.28 19.81; C 4.92 4.68 21.24; C 6.84 6.87 20.23; F 9.80 2.66 19.00; C 9.05 3.03 17.95; F 9.92 3.30 16.94; F 8.36 1.93 17.56; C 8.14 4.18 18.25; C 7.32 3.97 19.52", "Si 2.86 10.34 18.41; C 2.93 11.88 19.47; C 4.21 9.17 18.96; F -2.40 10.29 18.40; C -1.29 9.55 18.63; F -1.40 9.05 19.88; F -1.36 8.49 17.79; C -0.02 10.34 18.43; C 1.22 9.50 18.74"], "atoms_of_the_face_that_they_are_bonded_to": "O 3.10 10.72 16.81; O 5.03 5.45 18.48"}, "run_times": ["search for a layer's packing with the learned potential PET-MAD and D3(BJ), 5 runs (124 to 200 atoms): 475 to 997 s each on 32 vCPUs (AMD EPYC).", "r²SCAN+rVV10 relaxation, with the learned potential PET-MAD choosing the steps, 3 runs (105 to 123 atoms): 37 to 144 s each on 16 vCPUs (AMD EPYC, Intel Xeon).", "r²SCAN+rVV10 single point, with a search for lower electronic states, 6 runs (105 to 159 atoms): 149 to 372 s each on 16 vCPUs (AMD EPYC, Intel Xeon).", "anneals by molecular dynamics, and relaxations with a learned potential, and not DFT, 3 runs (123 to 159 atoms): 132 to 214 s each on one shared H100.", "r²SCAN+rVV10 start of a relaxation, with the learned potential PET-MAD choosing the steps, 15 runs (123 to 159 atoms): 65 to 228 s each on 16 vCPUs (AMD EPYC, Intel Xeon).", "r²SCAN+rVV10 relaxation of a molecule in the DFT code, with the learned potential PET-MAD choosing the steps (28 atoms): 81 s on 16 vCPUs (Intel Xeon).", "r²SCAN+rVV10 single point of a molecule in the DFT code, with a search for lower electronic states (28 atoms): 42 s on 16 vCPUs (AMD EPYC).", "r²SCAN+rVV10 relaxation of a molecule in the DFT code, with the learned potential PET-MAD choosing the steps (10 atoms): 22 s on 8 vCPUs (AMD EPYC).", "r²SCAN+rVV10 single point of a molecule in the DFT code, with a search for lower electronic states (10 atoms): 94 s on 8 vCPUs (Intel Xeon).", "search for a layer's weakest molecule with the learned potential PET-MAD and D3(BJ) (143 atoms): 42 s on 16 vCPUs (AMD EPYC).", "rev-vdW-DF2 single point, with a search for lower electronic states, 4 runs (105 to 159 atoms): 81 to 103 s each on 16 vCPUs (AMD EPYC).", "optB88-vdW single point, with a search for lower electronic states, 4 runs (105 to 159 atoms): 70 to 151 s each on 16 vCPUs (AMD EPYC, Intel Xeon).", "HSE06-D3(BJ) single point, with a search for lower electronic states (105 atoms): 29 s on one H200.", "ωB97M-V single point, with a search for lower electronic states (105 atoms): 53 s on one H200.", "HSE06-D3(BJ) single point, with a search for lower electronic states, 3 runs (123 to 159 atoms): 632 to 1,180 s each on 16 vCPUs (AMD EPYC, Intel Xeon).", "ωB97M-V single point, with a search for lower electronic states, 3 runs (123 to 159 atoms): 1,752 to 5,146 s each on 16 vCPUs (AMD EPYC, Intel Xeon).", "rev-vdW-DF2 single point of a molecule in the DFT code, with a search for lower electronic states (28 atoms): 109 s on 16 vCPUs (Intel Xeon).", "optB88-vdW single point of a molecule in the DFT code, with a search for lower electronic states (28 atoms): 103 s on 16 vCPUs (Intel Xeon).", "HSE06-D3(BJ) single point of a molecule in the DFT code, with a search for lower electronic states (28 atoms): 150 s on 16 vCPUs (Intel Xeon).", "ωB97M-V single point of a molecule in the DFT code, with a search for lower electronic states (28 atoms): 117 s on 16 vCPUs (AMD EPYC).", "rev-vdW-DF2 single point of a molecule in the DFT code, with a search for lower electronic states (10 atoms): 68 s on 8 vCPUs (Intel Xeon).", "optB88-vdW single point of a molecule in the DFT code, with a search for lower electronic states (10 atoms): 17 s on 8 vCPUs (AMD EPYC).", "HSE06-D3(BJ) single point of a molecule in the DFT code, with a search for lower electronic states (10 atoms): 80 s on 8 vCPUs (Intel Xeon).", "ωB97M-V single point of a molecule in the DFT code, with a search for lower electronic states (10 atoms): 181 s on 8 vCPUs (Intel Xeon)."]}